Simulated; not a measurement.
{"formula": "BiInSnBr6", "space_group": "P-31c", "property": "relaxed structure and formation energy", "method": {"name": "r²SCAN+rVV10", "program": "dft"}, "notes": ["A learned potential took the relaxation's first steps, and DFT finished it. No distortion of lower symmetry was looked for, except any that an order of spins or orbitals brings, so the crystal may be unstable against one.", "The values with spin–orbit coupling rest on a further run, with no atom moved. All the others leave it out. In our tests on four compounds of Pb, formation energies lay 0.12 eV per atom below measured enthalpies on average without the coupling, and 0.03 below with it.", "The hull is built from a list of measured and predicted phases of these elements, in the same method. Most of those were relaxed by a learned potential and then loosely by DFT, which in a few left the potential's cell as it was.", "Without spin–orbit coupling, which lowers free atoms of Tl, Pb, Bi and Po, the cohesive energy is too high.", "Our list of phases has no other structure of this formula, so none was compared.", "Without spin–orbit coupling, the gap in r²SCAN+rVV10 of a compound of Pb, Bi or Po can be far wider than the real one, as it is in PbTe and Bi₂Te₃.", "With spin–orbit coupling a gap in r²SCAN+rVV10 is usually too narrow, so it needn't be nearer the real one than the gap without."], "structure": {"cell": {"a": 7.457, "c": 13.749}, "sites": [["Bi", "2c", "1/3", "2/3", 0.25], ["In", "2b", 0, 0, 0], ["Sn", "2d", "2/3", "1/3", 0.25], ["Br", "12i", 0.011, 0.367, 0.1269]], "relaxed_in": "r²SCAN+rVV10", "before_relaxation": {"source": "a calculated one from the Alexandria database", "space_group": "P-31c", "cell": {"a": 7.576, "c": 14.415}, "sites": [["Bi", "2c", "1/3", "2/3", 0.25], ["In", "2b", 0, 0, 0], ["Sn", "2d", "2/3", "1/3", 0.25], ["Br", "12i", 0.0119, 0.3676, 0.1323]]}}, "values": {"formation_energy_eV_per_atom": -0.768, "energy_above_hull_meV_per_atom": 78, "cohesive_energy_eV_per_atom": 2.72, "band_gap_eV": 1.68, "gap_is_direct": true, "least_direct_gap_eV": 1.68, "density_g_per_cm3": 4.62, "volume_Å3_per_atom": 36.79, "magnetic_order": "none", "formation_energy_with_spin_orbit_eV_per_atom": -0.721, "band_gap_with_spin_orbit_eV": 0.9, "least_direct_gap_with_spin_orbit_eV": 0.9, "dimensions_of_bonding": 3, "is_polar": false, "nearest_neighbours_Å": {"Bi–Br": 2.87, "Sn–Br": 2.98, "In–Br": 3.21}, "neighbours": {"Bi": "6 Br at 2.87 Å [BiBr₆ octahedron, angles 87 to 95°]", "In": "6 Br at 3.21 Å [InBr₆ octahedron, angles 87 to 93°]", "Sn": "6 Br at 2.98 Å [SnBr₆ octahedron, angles 83 to 95°]", "Br": "1 Bi at 2.87 Å, 1 Sn at 2.98 Å and 1 In at 3.21 Å"}, "lowest_mixture_of_other_formulas": [{"formula": "InBr3", "space_group": "C2/m", "share_of_atoms": 0.444, "formation_energy_eV_per_atom": -1.007, "structure_is_from": "the Materials Project"}, {"formula": "SnBr2", "space_group": "Pnma", "share_of_atoms": 0.333, "formation_energy_eV_per_atom": -0.832, "structure_is_from": "the Materials Project"}, {"formula": "BiBr3", "space_group": "C2/m", "share_of_atoms": 0.148, "formation_energy_eV_per_atom": -0.814, "structure_is_from": "the Materials Project"}, {"formula": "Bi", "share_of_atoms": 0.074}], "energy_above_that_mixture_meV_per_atom": 78}, "notes_on_the_results": {"notes": ["Through its 6 Br, Bi shares edges with 3 Sn, and corners with 6 In. Through its 6 Br, In shares corners with 6 Bi and 6 Sn. Through its 6 Br, Sn shares edges with 3 Bi, and corners with 6 In.", "The formation energy is relative to rhombohedral Bi, fcc In, grey Sn and solid Br₂.", "No moments survive from a start with parallel spins.", "The band gap is direct, at Γ."], "on_the_method": {"known_error": "On compounds with a large volume per atom in our tests, it missed measured formation enthalpies by 0.06 eV per atom and volumes by 1.7% on average. Its competing phases and elements may have used any of our builds. Put on one zero, their energies agreed within 0.13 meV per atom in nine of ten, but about one magnetic run in fifty ended in another state."}}, "run_times": {"relaxation_and_ground_state": ["The learned potential PET-MAD, first guess at the structure, which DFT may not use (18 atoms): 11 s on 4 vCPUs (Intel Xeon).", "r²SCAN+rVV10 single point, 2 runs (18 atoms): 14 s (12 k-points) and 37 s (18 k-points, spin-polarised) on 4 vCPUs (Intel Xeon).", "r²SCAN+rVV10 relaxation, 2 runs (18 atoms): 16 s (18 k-points, 7 steps) and 17 s (75 k-points, 2 steps) on 16 vCPUs (Intel Xeon).", "r²SCAN+rVV10 single point with band energies, 3 runs (18 atoms, 18 k-points): from 9 s (bands at 28 k-points) to 13 s (bands at 12 k-points) on 16 vCPUs (Intel Xeon), summing to 34 s.", "r²SCAN+rVV10+SOC single point with band energies, 2 runs (18 atoms, 12 k-points): 22 s (bands at 10 k-points) and 31 s (with a search for the band edges over many further k-points) on 16 vCPUs (Intel Xeon).", "Together these used 36 vCPU-minutes."]}}